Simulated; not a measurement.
{"material": "amorphous Hf₀.₇In₀.₃O₁.₈₅ on GaN", "family": "amorphous insulators on GaN and silicon carbide", "design": {"channel": "GaN", "host": "Hf", "guest": "In", "share": 0.3, "nitrogen": 0}, "what": "one cell of amorphous Hf₀.₇In₀.₃O₁.₈₅", "formula": "Hf28In12O74", "method": "Quenched from the melt with the learned potential PET-MAD, which also gave the vibrations, and relaxed with its cell in r²SCAN (our DFT code). The gap with vibrations is from one snapshot, so its difference from the gap at rest is noisy. A gap is at Γ. It passes over one filled level for every 20 anions, and up to as many empty ones that are spread over fewer than ten atoms. The optical permittivity is from r²SCAN in VASP.", "check_against_measurements": {"summary": "Barriers for holes were compared with 18 photoemission values from three groups, mostly of simple oxides on GaN. A change of insulator within one group's values was 0.63 eV off, against 1.03 eV for predicting no change, but among the metal oxides alone it was hardly better than predicting no change. Barriers for electrons failed the same check (1.6 eV off, no better than no change), and oxynitrides, the interface's own dipole and the other properties are unchecked.", "properties": {"barrier for holes": {"bar": "missed, with an error in a change of 0.63 eV, where 0.5 was allowed and predicting no change gives 1.03", "least_change_taken_as_resolved": "0.65 eV"}}, "failed": {"barrier for electrons": "an error in a change of 1.63 eV, against a bar of 0.50 and 1.60 for predicting no change"}}, "known_limit": "Against 12 measured cases on GaN and SiC, ten of this method's conduction edges were within about 0.8 eV, as often high as low. MgO's was about 3 eV too low, and that of an oxide of Al and Ti 1.5 eV too high. So a change in the barrier for electrons between insulators was no better than predicting none.", "caveats": ["By our own rule, a cell is partly crystallised if its cations' strongest Bragg peak is over half a perfect crystal's. Glassy ones have 0.15 to 0.4 of it, and some lie between.", "The hybrid's gaps of these glasses can miss those of real films by about 2 eV either way. Silica's is 9.9 eV against a measured 8.9 (Afanas'ev and Stesmans, 2000), and MgO's barriers on GaN are 2.3 eV for holes and 0.1 for electrons, against a measured 1.2 and 2.8 (Supardan and colleagues, 2019)."], "quench_ps": 13.8, "partly_crystallised": false, "density_g_cm3": 8.25, "optical_permittivity_zz": 4.038, "gap_ev": {"r2scan": 3.576, "hse06": 4.611, "dielectric_dependent_pbe0": 5.334, "dielectric_dependent_pbe0_with_vibrations": 5.05}, "cations": {"Hf": {"anions_around": 6.5, "median_bond_angstrom": 2.104}, "In": {"anions_around": 5.417, "median_bond_angstrom": 2.149}}, "largest_force_left_ev_angstrom": 0.041, "structure_from_learned_potential": {"lattice_angstrom": [[11.518, 0.0, 0.0], [0.0, 11.518, 0.0], [0.0, 0.0, 11.518]], "sites_fractional": [["In", 0.6382, 0.6612, 0.0696], ["Hf", 0.7721, 0.9047, 0.0742], ["Hf", 0.1019, 0.9103, 0.1014], ["Hf", 0.0731, 0.286, 0.3275], ["Hf", 0.419, 0.076, 0.9491], ["O", 0.9526, 0.4224, 0.3696], ["O", 0.0581, 0.924, 0.2721], ["O", 0.4165, 0.9121, 0.0072], ["Hf", 0.115, 0.4446, 0.0585], ["O", 0.8935, 0.6426, 0.3482], ["O", 0.812, 0.4646, 0.5831], ["O", 0.5118, 0.5435, 0.0319], ["Hf", 0.4263, 0.7011, 0.7098], ["O", 0.7422, 0.0448, 0.3865], ["O", 0.9824, 0.0702, 0.7477], ["O", 0.2555, 0.9437, 0.1792], ["O", 0.888, 0.2159, 0.9408], ["O", 0.8713, 0.0066, 0.1825], ["O", 0.4332, 0.3465, 0.6063], ["Hf", 0.9522, 0.7295, 0.5343], ["O", 0.6302, 0.4638, 0.7265], ["In", 0.3531, 0.6648, 0.0552], ["Hf", 0.7926, 0.5086, 0.4182], ["Hf", 0.9213, 0.0133, 0.361], ["O", 0.3967, 0.0131, 0.3271], ["O", 0.5369, 0.2003, 0.346], ["In", 0.8111, 0.3017, 0.6443], ["O", 0.6619, 0.8093, 0.9675], ["O", 0.6838, 0.3887, 0.3772], ["Hf", 0.4467, 0.3827, 0.0098], ["O", 0.4303, 0.3463, 0.1819], ["In", 0.7255, 0.7867, 0.3711], ["Hf", 0.7096, 0.1581, 0.9291], ["O", 0.0539, 0.5801, 0.1573], ["O", 0.5268, 0.0261, 0.5714], ["O", 0.8692, 0.5294, 0.8005], ["O", 0.2256, 0.5291, 0.4265], ["In", 0.6984, 0.0786, 0.5613], ["O", 0.5715, 0.2759, 0.9399], ["In", 0.8984, 0.6678, 0.1706], ["O", 0.988, 0.8628, 0.6271], ["Hf", 0.2112, 0.9793, 0.3553], ["O", 0.3512, 0.6962, 0.8717], ["Hf", 0.4806, 0.6765, 0.3478], ["Hf", 0.7418, 0.5949, 0.703], ["O", 0.3467, 0.3226, 0.4016], ["O", 0.494, 0.7461, 0.1617], ["O", 0.2748, 0.9924, 0.8534], ["O", 0.8062, 0.9925, 0.923], ["Hf", 0.9212, 0.1684, 0.1148], ["Hf", 0.2789, 0.2929, 0.8145], ["O", 0.745, 0.1932, 0.1066], ["O", 0.3286, 0.2376, 0.9755], ["O", 0.4535, 0.1036, 0.1204], ["O", 0.0466, 0.8292, 0.8542], ["O", 0.3426, 0.6243, 0.2418], ["Hf", 0.5502, 0.3165, 0.7447], ["O", 0.8702, 0.8623, 0.4319], ["O", 0.1244, 0.3278, 0.9078], ["O", 0.7477, 0.7696, 0.1894], ["O", 0.5832, 0.0381, 0.8884], ["O", 0.4615, 0.7416, 0.5239], ["O", 0.1998, 0.7825, 0.0263], ["O", 0.0204, 0.3093, 0.1286], ["O", 0.9443, 0.8111, 0.063], ["O", 0.0896, 0.7199, 0.4302], ["O", 0.5556, 0.8507, 0.3491], ["O", 0.5996, 0.7007, 0.7474], ["Hf", 0.9095, 0.9122, 0.7664], ["Hf", 0.6336, 0.8739, 0.8071], ["Hf", 0.224, 0.8255, 0.8522], ["O", 0.806, 0.5969, 0.0338], ["O", 0.0545, 0.0694, 0.0214], ["O", 0.7121, 0.2263, 0.7735], ["O", 0.7797, 0.67, 0.544], ["O", 0.6499, 0.6241, 0.3497], ["O", 0.4637, 0.5056, 0.3978], ["Hf", 0.0389, 0.176, 0.8712], ["In", 0.3593, 0.0272, 0.6877], ["Hf", 0.2828, 0.4187, 0.552], ["In", 0.0703, 0.5611, 0.3386], ["O", 0.4134, 0.404, 0.8337], ["O", 0.98, 0.304, 0.7185], ["O", 0.0661, 0.0486, 0.4615], ["O", 0.469, 0.8783, 0.7417], ["O", 0.6298, 0.9715, 0.1515], ["O", 0.2627, 0.7907, 0.682], ["O", 0.3383, 0.5751, 0.6198], ["O", 0.8769, 0.1573, 0.5529], ["O", 0.1766, 0.1725, 0.7289], ["O", 0.8157, 0.758, 0.7907], ["Hf", 0.5348, 0.3383, 0.4481], ["Hf", 0.034, 0.4745, 0.754], ["Hf", 0.4443, 0.916, 0.4705], ["In", 0.658, 0.1223, 0.2471], ["O", 0.2852, 0.4825, 0.053], ["O", 0.4163, 0.1733, 0.7765], ["O", 0.171, 0.4062, 0.2424], ["O", 0.3046, 0.8193, 0.3884], ["O", 0.0651, 0.5487, 0.9155], ["O", 0.1237, 0.2923, 0.5], ["O", 0.0289, 0.5988, 0.6342], ["Hf", 0.0514, 0.1624, 0.597], ["Hf", 0.3345, 0.4571, 0.2764], ["O", 0.1969, 0.4114, 0.7038], ["O", 0.1956, 0.1534, 0.2934], ["Hf", 0.4528, 0.9244, 0.1724], ["In", 0.3715, 0.188, 0.262], ["In", 0.9288, 0.6751, 0.9135], ["In", 0.2435, 0.7025, 0.5191], ["O", 0.7433, 0.9549, 0.6922], ["O", 0.6349, 0.2576, 0.5769], ["O", 0.2903, 1.0, 0.5276], ["O", 0.9387, 0.1819, 0.2948]]}, "structure_after_r2scan": {"lattice_angstrom": [[11.324, 0.446, 0.065], [0.446, 11.657, -0.119], [0.065, -0.119, 11.546]], "sites_fractional": [["In", 0.6321, 0.6613, 0.0701], ["Hf", 0.7773, 0.898, 0.0729], ["Hf", 0.0874, 0.9048, 0.1001], ["Hf", 0.0637, 0.2849, 0.3169], ["Hf", 0.4323, 0.1033, 0.9497], ["O", 0.942, 0.4247, 0.3611], ["O", 0.0596, 0.9033, 0.2762], ["O", 0.4095, 0.932, 0.9923], ["Hf", 0.1111, 0.4301, 0.0581], ["O", 0.8752, 0.6412, 0.3399], ["O", 0.781, 0.4506, 0.5663], ["O", 0.5145, 0.5388, 0.0294], ["Hf", 0.4393, 0.7324, 0.7124], ["O", 0.7397, 0.0394, 0.3647], ["O", 0.9939, 0.0744, 0.7394], ["O", 0.2539, 0.9288, 0.1748], ["O", 0.9106, 0.1778, 0.9355], ["O", 0.8931, 0.9918, 0.1622], ["O", 0.4301, 0.3567, 0.6102], ["Hf", 0.9305, 0.7339, 0.573], ["O", 0.5988, 0.4768, 0.7171], ["In", 0.3477, 0.6532, 0.0549], ["Hf", 0.7759, 0.5031, 0.4046], ["Hf", 0.9213, 0.004, 0.3617], ["O", 0.394, 0.0087, 0.3214], ["O", 0.5322, 0.1893, 0.3523], ["In", 0.8079, 0.2868, 0.6241], ["O", 0.6934, 0.7914, 0.9557], ["O", 0.6717, 0.383, 0.3666], ["Hf", 0.4456, 0.3857, 0.0142], ["O", 0.4381, 0.3499, 0.1862], ["In", 0.7255, 0.7763, 0.3708], ["Hf", 0.7274, 0.1555, 0.919], ["O", 0.0633, 0.5641, 0.1736], ["O", 0.5347, 0.0192, 0.5674], ["O", 0.8418, 0.5151, 0.7987], ["O", 0.2062, 0.5058, 0.4225], ["In", 0.7065, 0.0611, 0.5477], ["O", 0.5676, 0.2629, 0.9418], ["In", 0.9031, 0.6566, 0.1629], ["O", 0.0359, 0.8441, 0.6513], ["Hf", 0.21, 0.975, 0.3464], ["O", 0.3781, 0.7147, 0.876], ["Hf", 0.4638, 0.6734, 0.3672], ["Hf", 0.7244, 0.5769, 0.6877], ["O", 0.3527, 0.3269, 0.4031], ["O", 0.4792, 0.7534, 0.1346], ["O", 0.2704, 0.052, 0.8732], ["O", 0.813, 0.9745, 0.9149], ["Hf", 0.9277, 0.1664, 0.1123], ["Hf", 0.2768, 0.2994, 0.8053], ["O", 0.7446, 0.1802, 0.0965], ["O", 0.3288, 0.2559, 0.9757], ["O", 0.4508, 0.1091, 0.1247], ["O", 0.0824, 0.928, 0.8932], ["O", 0.3516, 0.6166, 0.2454], ["Hf", 0.5479, 0.3205, 0.7453], ["O", 0.8567, 0.8652, 0.4551], ["O", 0.1183, 0.3048, 0.8975], ["O", 0.7508, 0.7711, 0.1876], ["O", 0.5999, 0.041, 0.891], ["O", 0.4797, 0.757, 0.5355], ["O", 0.2026, 0.7796, 0.0213], ["O", 0.0002, 0.3162, 0.1284], ["O", 0.946, 0.7881, 0.0439], ["O", 0.0701, 0.7159, 0.4638], ["O", 0.5464, 0.8367, 0.3362], ["O", 0.6169, 0.7171, 0.7442], ["Hf", 0.9403, 0.9218, 0.7817], ["Hf", 0.6579, 0.8829, 0.8068], ["Hf", 0.2763, 0.8692, 0.8927], ["O", 0.7992, 0.5774, 0.0439], ["O", 0.0819, 0.0765, 0.0557], ["O", 0.7213, 0.2479, 0.7775], ["O", 0.7657, 0.6655, 0.5384], ["O", 0.6364, 0.6187, 0.3401], ["O", 0.4441, 0.513, 0.4334], ["Hf", 0.0851, 0.1268, 0.8784], ["In", 0.3555, 0.0393, 0.6886], ["Hf", 0.3003, 0.4735, 0.5639], ["In", 0.0505, 0.569, 0.3617], ["O", 0.4068, 0.4058, 0.8369], ["O", 0.9757, 0.3054, 0.6858], ["O", 0.0679, 0.0224, 0.4625], ["O", 0.4814, 0.9001, 0.7594], ["O", 0.6253, 0.964, 0.1427], ["O", 0.28, 0.8504, 0.7125], ["O", 0.3134, 0.6318, 0.6257], ["O", 0.8763, 0.1361, 0.5356], ["O", 0.193, 0.1709, 0.7074], ["O", 0.858, 0.7624, 0.7669], ["Hf", 0.5324, 0.3307, 0.4504], ["Hf", 0.0189, 0.456, 0.7509], ["Hf", 0.4501, 0.9205, 0.4661], ["In", 0.6445, 0.1204, 0.2306], ["O", 0.2787, 0.4854, 0.0484], ["O", 0.4267, 0.1813, 0.771], ["O", 0.1863, 0.3702, 0.2233], ["O", 0.3035, 0.8132, 0.4027], ["O", 0.0402, 0.5272, 0.9198], ["O", 0.0994, 0.2718, 0.4817], ["O", 0.9938, 0.5793, 0.6364], ["Hf", 0.0583, 0.1543, 0.5872], ["Hf", 0.3229, 0.4543, 0.2822], ["O", 0.1962, 0.4247, 0.6997], ["O", 0.1926, 0.1431, 0.294], ["Hf", 0.4458, 0.9241, 0.1647], ["In", 0.3629, 0.1938, 0.2687], ["In", 0.8906, 0.6536, 0.9092], ["In", 0.2041, 0.7843, 0.5601], ["O", 0.765, 0.9593, 0.6921], ["O", 0.6314, 0.2446, 0.5774], ["O", 0.29, 0.9991, 0.5274], ["O", 0.9441, 0.1665, 0.292]]}, "run_times": ["r²SCAN and HSE06 on the channel's crystal in our DFT code (4 atoms): 11 s on 16 vCPUs (Intel Xeon).", "melt, quench and vibrations of the glass with PET-MAD, 6 runs (114 atoms): 968 to 2,428 s each on 4 vCPUs (AMD EPYC, Intel Xeon).", "r²SCAN relaxation of the glass in our DFT code, 6 runs (114 atoms): 215 to 693 s each on 16 vCPUs (AMD EPYC, Intel Xeon).", "levels of the glass in our DFT code, once with HSE06 and twice with dielectric-dependent PBE0, 6 runs (114 atoms): 600 to 2,078 s each on 16 vCPUs (AMD EPYC, Intel Xeon).", "melt and quench of the insulator on the channel with PET-MAD, 10 runs (291 atoms): 812 to 2,088 s each on 16 vCPUs (AMD EPYC, Intel Xeon).", "r²SCAN relaxation of the stack in our DFT code, 10 runs (381 atoms): 445 to 1,617 s each on 16 vCPUs (AMD EPYC, Intel Xeon)."]}